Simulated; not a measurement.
{"step": "SiI2* → SiI* + I*", "face": "CoSi(100)", "about": "Part of a network of reactions for the thermal atomic layer deposition of CoSi on itself. The slab was cut from the crystal at rev-vdW-DF2's lattice (a = 4.419 Å), and is 7.5 Å thick, with its lowest 50% of atoms held and Co and Si outermost. In rev-vdW-DF2 it had the lowest surface energy, by only 1 to 3%, of 29 endings of 6 low-index faces that aren't polar, each in its smallest cell, at chemical potentials midway between those of the film's equilibria with its two neighbouring solids. In rev-vdW-DF2's tests of this slab with Cl, CO and an adatom, a finer k-mesh than the energies' moved an energy of adsorption by up to 0.008 eV (0.5%), a wider cell (where the site was the same) by 0.005 eV (0.3%), and more held layers by 0.01 eV (0.7%), where the percentages are of those energies' mean size. The clean slab has no moment in rev-vdW-DF2, but r²SCAN+rVV10 has a magnetic state that is 20 meV an atom lower, which isn't used.", "method": "Plane-wave PAW DFT in our DFT code. rev-vdW-DF2 made the structures and vibrations, from starts that learned potentials proposed, and r²SCAN+rVV10, optB88-vdW and RPBE are single points on those structures. optB88-vdW is close kin to rev-vdW-DF2, so their agreement shows little, and RPBE has no dispersion, so it binds large fragments too weakly. A star marks what is adsorbed. Each fragment is alone in its cell on a clean face, where a film that grows is crowded and rough. Energies are electronic, with no zero-point energy unless they say so. The slab is Co48Si48, with its lowest 48 atoms held, in a cell of 1.17 nm² by 25 Å, with a dipole correction. Its k-mesh is 2×2 shifted for structures and 3×3 for energies, which are extrapolated from a Gaussian smearing of 0.2 eV. Each energy had a search for lower electronic states. rev-vdW-DF2's also tested for a magnet, and the other methods have spin only where it found one. Wavenumbers are with the slab held still, so by the reduced mass the stretch of a bond to one of its atoms is too low, by up to about half where that atom is much the lighter. Reactants and products are each at their lowest found, and apart, from runs that aren't among those timed here. Free molecules and solids were relaxed in rev-vdW-DF2 too, in cells and meshes of their own, and each method has one cutoff for them and the slab. Atoms count as bonded within 1.22 times the sum of their covalent radii plus 0.1 Å, and hollows of different stacking aren't told apart.", "search": "The learned potential PET-MAD began 18 scans and 40 guesses with the bonds half made, and refined the lowest, which it also tried at 24 other places. Another learned potential climbed from 32 copies of the lowest tops. DFT tried 2 of the lowest paths, and a lower one may exist. Moves between sites and conformers are taken to be faster than the step. One calculator jumped between all these structures, which is the likely cause of any warning on its trajectory's energy.", "known_errors": ["Against 15 barriers of small molecules on Ru, Rh, Ir and NiAl, derived from measurements (three are those of functionals that match molecular beams, one of them RPBE), the mean absolute error was 0.41 eV (46% of the mean size) in rev-vdW-DF2, 0.50 (55%) in r²SCAN+rVV10, 0.35 (39%) in optB88-vdW and 0.16 (18%) in RPBE. On average rev-vdW-DF2 put the 7 from the gas 0.56 eV (77%) too low, the 5 splittings on the surface 0.29 eV (31%) too low and the 3 recombinations 0.28 eV (22%) too high. In rev-vdW-DF2, 29 differences between them of over 0.2 eV (0.87 on average) were 58% off, and 86% had the right sign. So rev-vdW-DF2 missed our pass mark (0.2 eV and 25%, with differences under 50% off and 85% right in sign). RPBE met it. Trends between faces are barely tested. No measured case had a halogen, a precursor or a large ligand, or was on Mo or a silicide.", "A random 162 steps were searched again on PET-MAD alone, about three times as hard and from another seed. In rev-vdW-DF2 its top was over 0.1 eV lower (about 14% of a typical barrier) in 24, and that much higher in 11. Only 10 of the lower ones were converged saddles that lead to the products, and those were at most 0.5 eV lower.", "As a test of the program alone, VASP made r²SCAN+rVV10 single points on the same structures for 1099 steps of smaller fragments without spin. Its barriers differed from our DFT code's by a mean 0.004 eV (0.6% of their mean size), and by at most 0.03."], "outcome": "The top is a saddle that was converged on DFT's forces, with a negative curvature along its mode. DFT relaxations from its two sides gave the structures before and after it. Those could stop at 0.05 eV/Å, so either may be a shelf and no true minimum.", "top_above_the_reactants_eV": {"rev-vdW-DF2": 0.17, "r²SCAN+rVV10": 0.26, "optB88-vdW": 0.14, "RPBE": 0.17, "range": "0.12 eV, 65% of their mean size (0.12 eV without RPBE)"}, "top_above_the_free_molecule_eV": {"rev-vdW-DF2": -3.42, "r²SCAN+rVV10": -3.75, "optB88-vdW": -3.29, "RPBE": -2.22, "range": "1.53 eV, 48% of their mean size (0.46 eV without RPBE)", "signs": "agree"}, "reaction_energy_eV": {"rev-vdW-DF2": 0.05, "r²SCAN+rVV10": 0.06, "optB88-vdW": 0.02, "RPBE": -0.04, "range": "0.10 eV, of values near zero (0.04 eV without RPBE)", "signs": "differ, but only by RPBE's"}, "rates": {"about": "By transition-state theory, at kT/h over the highest in free energy of the top and the two sides, with no tunnelling, diffusion or count of equivalent paths. Where two fragments meet, a constant is per site, and is to be multiplied by both coverages. The adsorbate's atoms vibrate harmonically on a rigid slab, with imaginary modes and those under 50 cm⁻¹ raised to that, which understates the entropy of what is loosely bound.", "°C": [200, 300, 400], "forward": {"rev-vdW-DF2_zero_point_change_to_the_top_eV": -0.01, "rev-vdW-DF2_prefactor_over_the_top_at_300_°C_per_s": "2.5e+12", "log10_rate_constant_per_s": {"rev-vdW-DF2": [10.7, 11.0, 11.2], "r²SCAN+rVV10": [9.7, 10.2, 10.5], "optB88-vdW": [11.0, 11.3, 11.5], "RPBE": [10.7, 11.0, 11.2], "range": [1.3, 1.1, 1.0], "range_without_RPBE": [1.3, 1.1, 1.0]}}, "backward": {"rev-vdW-DF2_zero_point_change_to_the_top_eV": -0.01, "rev-vdW-DF2_prefactor_over_the_top_at_300_°C_per_s": "1.8e+12", "log10_rate_constant_per_s": {"rev-vdW-DF2": [11.1, 11.3, 11.4], "r²SCAN+rVV10": [10.1, 10.5, 10.8], "optB88-vdW": [11.1, 11.3, 11.4], "RPBE": [10.1, 10.5, 10.7], "range": [1.0, 0.8, 0.7], "range_without_RPBE": [1.0, 0.8, 0.6]}}, "from_the_gas": {"about": "Of an ideal gas that is trapped at every collision, and then either leaves or takes this step, on 15 sites a nm².", "collisions_per_site_and_s_at_10_Pa": [4800.0, 4400.0, 4000.0], "log10_chance_per_collision": {"rev-vdW-DF2": [0.0, 0.0, 0.0], "r²SCAN+rVV10": [0.0, 0.0, 0.0], "optB88-vdW": [0.0, 0.0, 0.0], "RPBE": [0.0, 0.0, 0.0], "range": [0.0, 0.0, 0.0], "range_without_RPBE": [0.0, 0.0, 0.0]}}}, "in_rev-vdW-DF2": {"apart": {"SiI2*": "I to 1 Co; Si to 2 Co and 2 Si; I to 1 Co and 1 Si", "I*": "I to 1 Co and 1 Si", "SiI*": "Si to 2 Co and 3 Si; I to 1 Co"}, "along_the_path": {"before": {"eV_against_the_top_on_the_structures_mesh": -0.16, "parting_Si2–I3_Å": 2.9, "bonded": "I to 1 Co; Si to 2 Co and 2 Si; I to 1 Co and 1 Si"}, "top": {"eV_against_the_top_on_the_structures_mesh": 0.0, "parting_Si2–I3_Å": 3.3, "bonded": "I to 1 Co (×2); Si to 2 Co and 3 Si"}, "after": {"eV_against_the_top_on_the_structures_mesh": -0.03, "parting_Si2–I3_Å": 3.63, "bonded": "I to 1 Co; Si to 2 Co and 3 Si; I to 1 Co and 1 Si"}}, "at_the_top": {"bonds_to_the_slab_Å": {"I1–Co(s)": [2.56], "Si2–Co(s)": [2.33, 2.38], "Si2–Si(s)": [2.68, 2.71, 2.79], "I3–Co(s)": [2.55]}, "own_bonds_Å": {"I1–Si2": 2.85}, "bader_charge_e": -0.18, "bader_charges_e": {"I1": -0.27, "Si2": 0.36, "I3": -0.28}, "work_function_eV": {"clean": 4.79, "with_it": 5.07}, "d_band_centre_of_the_bonded_atoms_when_clean_eV": -1.12, "largest_move_of_a_slab_atom_Å": 0.14, "wavenumbers_cm-1": "24i 34 36 58 104 115 142 176 257", "structure_Å": "I1 0.00 0.00 2.53; Si2 -1.10 2.35 1.34; I3 -0.56 5.40 2.50; Co(s) 0.00 -0.69 0.05; Co(s) -0.58 1.82 -0.92; Si(s) -1.62 4.11 -0.76; Si(s) -2.16 0.28 -0.04; Si(s) 1.02 3.40 0.09; Co(s) -3.00 2.45 0.00; Co(s) -0.01 5.54 0.01"}}, "notes": ["No barrier was sought between the gas and its adsorbed state."], "run_times": ["a search for a fragment's poses with the learned potential PET-MAD (99 atoms): 740 s on 16 vCPUs (AMD EPYC).", "a search for a step's saddles with the learned potential PET-MAD (99 atoms): 872 s on 16 vCPUs (AMD EPYC).", "rev-vdW-DF2 search for a saddle and its ends in our DFT code, with the learned potential PET-MAD choosing the steps (99 atoms): 899 s on 16 vCPUs (AMD EPYC).", "rev-vdW-DF2 relaxation of a slab in our DFT code (96 atoms): 26 s on 16 vCPUs (AMD EPYC).", "rev-vdW-DF2 single point on a slab in our DFT code, with a search for lower electronic states, 3 runs (96 to 99 atoms): 18 to 711 s each on 16 vCPUs (AMD EPYC).", "r²SCAN+rVV10 single point on a slab in our DFT code, with a search for lower electronic states, 2 runs (96 to 99 atoms): 173 to 380 s each on 16 vCPUs (AMD EPYC).", "optB88-vdW single point on a slab in our DFT code, with a search for lower electronic states, 2 runs (96 to 99 atoms): 42 to 91 s each on 16 vCPUs (AMD EPYC).", "RPBE single point on a slab in our DFT code, with a search for lower electronic states, 2 runs (96 to 99 atoms): 36 to 75 s each on 16 vCPUs (AMD EPYC).", "searches for saddles and their ends with a learned potential, and not DFT (99 atoms): 15 s on one shared H100.", "rev-vdW-DF2 force constants of an adsorbate by finite differences in our DFT code (99 atoms): 354 s on 16 vCPUs (AMD EPYC)."]}